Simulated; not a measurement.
{"series": "Ir(MeCp)* + O* → Ir(cyclo[C(CH2)CHCHCHCH])* + OH* (MeCp is methylcyclopentadienyl, C6H7), on the clean faces of conductors", "what_changes": "the face", "about": "These values are gathered from the members' own records, and the series may have further members that aren't given here. A pair of members is compared in the methods that have both. The methods disagree on it if two put it in opposite orders, each by more than any stated margin, and it's otherwise too close to tell if one is within that margin. Signs are counted likewise. A percentage is null where the mean size is within the margin. Agreement between methods doesn't show that they're right.", "quantities": [{"quantity": "the reaction's energy, in eV", "methods_and_checks": ["Plane-wave PAW DFT. rev-vdW-DF2 made the structures and vibrations, from starts that learned potentials proposed, and r²SCAN+rVV10, optB88-vdW and RPBE are single points on those structures. optB88-vdW is close kin to rev-vdW-DF2, so their agreement shows little, and RPBE has no dispersion, so it binds large fragments too weakly. A star marks what is adsorbed. Each fragment is alone in its cell on a clean face, where a film that grows is crowded and rough. Energies are electronic, with no zero-point energy unless they say so. Against 9 binding energies of H, O and small molecules on Ru, Rh and Ir, derived from measurements, the mean absolute error was 0.33 eV (29% of the mean size) in rev-vdW-DF2, 0.49 (43%) in r²SCAN+rVV10, 0.33 (29%) in optB88-vdW and 0.29 (25%) in RPBE. In rev-vdW-DF2, all of them were too strong. RPBE's error is mostly that of NH₃ and two alkanes, which it binds too weakly or not at all. In rev-vdW-DF2, 7 differences between them of over 0.2 eV (0.61 on average) were 25% off, and 100% had the right sign. So rev-vdW-DF2 missed our pass mark (0.2 eV and 25%, with differences under 50% off and 85% right in sign). Trends between faces are barely tested. No measured case had a halogen, a precursor or a large ligand, or was on Mo or a compound. In all 26 whole reactions that were checked against tabulated enthalpies (of metal halides, carbonyls and RuO₄), all four methods put the way from the gaseous precursor to the film too far uphill, by a mean 1.6 to 1.9 eV a molecule (47% to 57% of the mean size). Their spread doesn't show this error, and how it's shared among the steps is unknown."], "members": [{"member": "Ir(100)", "note": "Ir(cyclo[C(CH2)CHCHCHCH])* has a ring that lies on the slab, and holds its Ir by only one carbon, so it's well on the way to splitting.", "rev-vdW-DF2": -0.56, "r²SCAN+rVV10": -0.68, "optB88-vdW": -0.42, "RPBE": 0.21}, {"member": "Ir(111)", "rev-vdW-DF2": 0.37, "r²SCAN+rVV10": 0.3, "optB88-vdW": 0.43, "RPBE": 0.69}, {"member": "Ir(211)", "note": "Ir(cyclo[C(CH2)CHCHCHCH])* has a ring that lies on the slab, and holds its Ir by only one carbon, so it's well on the way to splitting.", "rev-vdW-DF2": -0.68, "r²SCAN+rVV10": -0.79, "optB88-vdW": -0.54, "RPBE": -0.28}], "agreement": {"margin": 0.05, "all methods but RPBE": {"on_each_member's_sign": {"agree": 3, "disagree": 0}, "on_each_pair's_order": {"agree": 3, "disagree": 0}}, "all methods": {"on_each_member's_sign": {"agree": 2, "disagree": 1}, "on_each_pair's_order": {"agree": 3, "disagree": 0}}, "r²SCAN+rVV10 against rev-vdW-DF2": {"on_each_member's_sign": {"agree": 3, "disagree": 0}, "on_each_pair's_order": {"agree": 3, "disagree": 0}, "mean_difference": -0.1, "mean_absolute_difference_as_percent_of_the_mean_size": 18.6, "mean_absolute_difference_in_changes_between_members_as_percent_of_their_mean_size": 4.8}, "optB88-vdW against rev-vdW-DF2": {"on_each_member's_sign": {"agree": 3, "disagree": 0}, "on_each_pair's_order": {"agree": 3, "disagree": 0}, "mean_difference": 0.113, "mean_absolute_difference_as_percent_of_the_mean_size": 21.1, "mean_absolute_difference_in_changes_between_members_as_percent_of_their_mean_size": 7.6}, "RPBE against rev-vdW-DF2": {"on_each_member's_sign": {"agree": 2, "disagree": 1}, "on_each_pair's_order": {"agree": 3, "disagree": 0}, "mean_difference": 0.497, "mean_absolute_difference_as_percent_of_the_mean_size": 92.5, "mean_absolute_difference_in_changes_between_members_as_percent_of_their_mean_size": 42.9}}}, {"quantity": "the barrier, as the rise from the reactants to the highest of them, the top and the products, in eV", "methods_and_checks": ["Plane-wave PAW DFT. rev-vdW-DF2 made the structures and vibrations, from starts that learned potentials proposed, and r²SCAN+rVV10, optB88-vdW and RPBE are single points on those structures. optB88-vdW is close kin to rev-vdW-DF2, so their agreement shows little, and RPBE has no dispersion, so it binds large fragments too weakly. A star marks what is adsorbed. Each fragment is alone in its cell on a clean face, where a film that grows is crowded and rough. Energies are electronic, with no zero-point energy unless they say so. Against 15 barriers of small molecules on Ru, Rh, Ir and NiAl, derived from measurements (three are those of functionals that match molecular beams, one of them RPBE), the mean absolute error was 0.41 eV (46% of the mean size) in rev-vdW-DF2, 0.50 (55%) in r²SCAN+rVV10, 0.35 (39%) in optB88-vdW and 0.16 (18%) in RPBE. On average rev-vdW-DF2 put the 7 from the gas 0.56 eV (77%) too low, the 5 splittings on the surface 0.29 eV (31%) too low and the 3 recombinations 0.28 eV (22%) too high. In rev-vdW-DF2, 29 differences between them of over 0.2 eV (0.87 on average) were 58% off, and 86% had the right sign. So rev-vdW-DF2 missed our pass mark (0.2 eV and 25%, with differences under 50% off and 85% right in sign). RPBE met it. Trends between faces are barely tested. No measured case had a halogen, a precursor or a large ligand, or was on Mo or a silicide. In all 26 whole reactions that were checked against tabulated enthalpies (of metal halides, carbonyls and RuO₄), all four methods put the way from the gaseous precursor to the film too far uphill, by a mean 1.6 to 1.9 eV a molecule (47% to 57% of the mean size). Their spread doesn't show this error, and how it's shared among the steps is unknown."], "members": [{"member": "Ir(100)", "note": "Ir(cyclo[C(CH2)CHCHCHCH])* has a ring that lies on the slab, and holds its Ir by only one carbon, so it's well on the way to splitting.", "rev-vdW-DF2": 1.02, "r²SCAN+rVV10": 1.08, "optB88-vdW": 1.05, "RPBE": 1.14}, {"member": "Ir(111)", "rev-vdW-DF2": 1.27, "r²SCAN+rVV10": 1.34, "optB88-vdW": 1.29, "RPBE": 1.37}, {"member": "Ir(211)", "note": "Ir(cyclo[C(CH2)CHCHCHCH])* has a ring that lies on the slab, and holds its Ir by only one carbon, so it's well on the way to splitting.", "rev-vdW-DF2": 1.15, "r²SCAN+rVV10": 1.23, "optB88-vdW": 1.16, "RPBE": 1.15}], "agreement": {"margin": 0.05, "all methods but RPBE": {"on_each_member's_sign": {"agree": 3, "disagree": 0}, "on_each_pair's_order": {"agree": 3, "disagree": 0}}, "all methods": {"on_each_member's_sign": {"agree": 3, "disagree": 0}, "on_each_pair's_order": {"agree": 2, "disagree": 0, "too_close_to_tell": 1}}, "r²SCAN+rVV10 against rev-vdW-DF2": {"on_each_member's_sign": {"agree": 3, "disagree": 0}, "on_each_pair's_order": {"agree": 3, "disagree": 0}, "mean_difference": 0.07, "mean_absolute_difference_as_percent_of_the_mean_size": 6.1, "mean_absolute_difference_in_changes_between_members_as_percent_of_their_mean_size": 8.0}, "optB88-vdW against rev-vdW-DF2": {"on_each_member's_sign": {"agree": 3, "disagree": 0}, "on_each_pair's_order": {"agree": 3, "disagree": 0}, "mean_difference": 0.02, "mean_absolute_difference_as_percent_of_the_mean_size": 1.7, "mean_absolute_difference_in_changes_between_members_as_percent_of_their_mean_size": 8.0}, "RPBE against rev-vdW-DF2": {"on_each_member's_sign": {"agree": 3, "disagree": 0}, "on_each_pair's_order": {"agree": 2, "disagree": 0, "too_close_to_tell": 1}, "mean_difference": 0.0733, "mean_absolute_difference_as_percent_of_the_mean_size": 6.4, "mean_absolute_difference_in_changes_between_members_as_percent_of_their_mean_size": 48.0}}}]}